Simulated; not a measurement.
{"formula": "C16H16HgN2O8S2", "space_group": "P-1", "property": "relaxed structure and formation energy", "method": {"name": "r²SCAN+rVV10", "program": "dft", "known_error": "On molecular and organic crystals with hydrogen in our tests, none with a Hubbard U, it put 14 formation energies 0.1 eV per atom below their measured enthalpies, and made volumes 5% too small, on average. Its competing phases and elements may have used any of our builds. Put on one zero, their energies agreed within 0.13 meV per atom in nine of ten, but about one magnetic run in fifty ended in another state."}, "notes": ["The values with spin–orbit coupling rest on a further run, with no atom moved. All the others leave it out.", "The hull is built from a list of measured and predicted phases of these elements, in the same method. Most of those were relaxed by a learned potential and then loosely by DFT, which in a few left the potential's cell as it was.", "The formation energy leaves out zero-point energy, which matters with so much hydrogen.", "The cohesive energy is relative to free atoms, and not to free molecules.", "An organic compound can lie far above the hull and still keep, since its bonds change only over high barriers.", "The groups are judged by their atoms' distances, and leave out bonds to metals.", "A label such as H1 counts that element's sites, in the structure's order.", "Our list of phases has no other structure of this formula, so none was compared.", "In a crystal of molecules, the gap in r²SCAN+rVV10 was typically 35 to 45% narrower than by G₀W₀ in our tests."], "values": {"formation_energy_eV_per_atom": -0.173, "energy_above_hull_meV_per_atom": 429, "cohesive_energy_eV_per_atom": 4.62, "band_gap_eV": 2.56, "gap_is_direct": false, "least_direct_gap_eV": 2.59, "density_g_per_cm3": 2.3, "volume_Å3_per_atom": 10.08, "magnetic_order": "none", "formation_energy_with_spin_orbit_eV_per_atom": -0.173, "band_gap_with_spin_orbit_eV": 2.55, "least_direct_gap_with_spin_orbit_eV": 2.58, "covalent_groups_of_non_metals_per_formula_unit": {"NO3": 2, "C8H8OS": 2}, "dimensions_of_bonding": 0, "is_polar": false, "nearest_neighbours_Å": {"H–C": 1.08, "C–O": 1.23, "N–O": 1.24, "C–C": 1.38, "C–S": 1.77, "Hg–S": 2.44}, "neighbours": {"N": "3 O (1 at 1.24 and 2 at 1.26 Å)", "H1, H2, H3, H4, H5, H6, H7 and H8": "1 C at 1.08 to 1.11 Å", "Hg": "2 S at 2.44 Å and 6 O (2 at 2.67, 2 at 2.68 and 2 at 2.78 Å)", "C1": "3 H at 1.09 Å and 1 S at 1.80 Å", "C2, C4, C5 and C6": "1 H at 1.08 to 1.09 Å and 2 C at 1.38 to 1.40 Å (C–C–C 119 to 121°)", "C3": "2 C at 1.39 and 1.41 Å (120° apart) and 1 S at 1.77 Å", "C7": "3 C (1 at 1.40, 1 at 1.41 and 1 at 1.46 Å)", "C8": "1 H at 1.11 Å, 1 O at 1.23 Å and 1 C at 1.46 Å (O–C–C 124°)", "O1 and O3": "1 N at 1.26 Å and 1 Hg at 2.67 to 2.68 Å (N–O–Hg 96°)", "O2": "1 N at 1.24 Å", "O4": "1 C at 1.23 Å and 1 Hg at 2.78 Å (C–O–Hg 120°)", "S": "2 C at 1.77 and 1.80 Å (103° apart) and 1 Hg at 2.44 Å"}, "shortest_distances_of_other_pairs_Å": {"N–Hg": 3.07}, "lowest_mixture_of_other_formulas": [{"formula": "C", "share_of_atoms": 0.356}, {"formula": "(NH4)2SO4", "space_group": "Pna2_1", "share_of_atoms": 0.333, "formation_energy_eV_per_atom": -0.92, "structure_is_from": "the Materials Project"}, {"formula": "H2O", "space_group": "R-3", "share_of_atoms": 0.267, "formation_energy_eV_per_atom": -1.067, "structure_is_from": "the Materials Project"}, {"formula": "HgS", "space_group": "P3_221", "share_of_atoms": 0.044, "formation_energy_eV_per_atom": -0.242, "structure_is_from": "the Materials Project"}], "energy_above_that_mixture_meV_per_atom": 429}, "measured": ["Measured at an unlisted temperature: a = 7.825 Å, b = 8.210 Å, c = 8.235 Å, α = 78.93°, β = 68.33° and γ = 84.56° (Manceau et al., Inorganic chemistry, 2015; COD 4346679). The relaxed volume is 6.0% smaller. In the measured cell, the relaxed fractional coordinates put every atom but H within 0.13 Å of its measured place, and every H within 0.26 Å. A measured place of H is often rough, above all where it was found with X-rays, which hardly see H and put it too near the atom that it is bonded to.", "Measured: volume 10.72 Å³/atom (293 K, diffraction)."], "structure": {"cell": {"a": 7.587, "b": 8.183, "c": 7.906, "alpha": 78.08, "beta": 70.83, "gamma": 85.08}, "sites": [["N", "2i", 0.0692, 0.8266, 0.6736], ["H", "2i", 0.0467, 0.4018, 0.8422], ["H", "2i", 0.0638, 0.3186, 0.6435], ["H", "2i", 0.0961, 0.5152, 0.2972], ["H", "2i", 0.2199, 0.4579, 0.0265], ["H", "2i", 0.2983, 0.1864, 0.4573], ["H", "2i", 0.3203, 0.4893, 0.4677], ["H", "2i", 0.394, 0.9561, 0.3412], ["H", "2i", 0.4323, 0.3401, 0.7754], ["Hg", "1a", 0, 0, 0], ["C", "2i", 0.0284, 0.627, 0.2437], ["C", "2i", 0.3216, 0.5386, 0.9198], ["C", "2i", 0.335, 0.7052, 0.9267], ["C", "2i", 0.4033, 0.2665, 0.3533], ["C", "2i", 0.4162, 0.4329, 0.3592], ["C", "2i", 0.4448, 0.471, 0.7766], ["C", "2i", 0.4724, 0.8054, 0.7873], ["C", "2i", 0.4878, 0.9843, 0.7735], ["O", "2i", 0.0511, 0.2298, 0.1758], ["O", "2i", 0.121, 0.7444, 0.5501], ["O", "2i", 0.137, 0.9683, 0.6516], ["O", "2i", 0.3785, 0.0676, 0.8764], ["S", "2i", 0.196, 0.7874, 0.1201]], "relaxed_in": "r²SCAN+rVV10", "before_relaxation": {"source": "a measured one from the Crystallography Open Database", "space_group": "P-1", "cell": {"a": 7.825, "b": 8.21, "c": 8.235, "alpha": 78.93, "beta": 68.33, "gamma": 84.56}, "sites": [["N", "2i", 0.0749, 0.8327, 0.6744], ["H", "2i", 0.0443, 0.3894, 0.825], ["H", "2i", 0.0611, 0.3273, 0.651], ["H", "2i", 0.0859, 0.5349, 0.2779], ["H", "2i", 0.2271, 0.4735, 0.0127], ["H", "2i", 0.3131, 0.2123, 0.4356], ["H", "2i", 0.3352, 0.4887, 0.4412], ["H", "2i", 0.4106, 0.9694, 0.3092], ["H", "2i", 0.4362, 0.3557, 0.7796], ["Hg", "1a", 0, 0, 0], ["C", "2i", 0.0228, 0.6341, 0.2444], ["C", "2i", 0.3191, 0.5371, 0.9233], ["C", "2i", 0.3334, 0.703, 0.9273], ["C", "2i", 0.4057, 0.2747, 0.3456], ["C", "2i", 0.4188, 0.44, 0.349], ["C", "2i", 0.4447, 0.467, 0.7835], ["C", "2i", 0.4711, 0.799, 0.7905], ["C", "2i", 0.4871, 0.9792, 0.7792], ["O", "2i", 0.0442, 0.2232, 0.1766], ["O", "2i", 0.1188, 0.7577, 0.5501], ["O", "2i", 0.1477, 0.9667, 0.6603], ["O", "2i", 0.3787, 0.0639, 0.8749], ["S", "2i", 0.188, 0.7919, 0.1151]]}}, "notes_on_the_results": {"notes": ["DFT reaches this structure both by itself and after a learned potential has taken the relaxation's first steps. No distortion of lower symmetry was looked for, except any that an order of spins or orbitals brings, so the crystal may be unstable against one.", "Its volume ends 6% smaller than in the measured structure from which it began. The calculation leaves out thermal and zero-point expansion.", "Through its 3 O, N shares an edge with 1 Hg. Through its 6 O and 2 S, Hg shares edges with 2 N. That count leaves out C.", "The strongest bonds, judged by their lengths, form separate HgC₁₆O₈N₂H₁₆S₂ groups, and the shortest contact between those is H–O at 2.23 Å. Between atoms other than H it is C–O at 3.08 Å.", "The formation energy is relative to N₂ molecules, H₂ molecules, solid Hg, graphite, O₂ molecules and orthorhombic S₈.", "No moments survive from a start with parallel spins.", "The band gap is indirect, from the zone-boundary point k = (0.5, 0.5, 0.5) to a point near k = (0.02, −0.27, 0.18). The least direct gap lies at a point near k = (0.03, −0.27, 0.19). Here k is in the reciprocal axes of the conventional cell."]}, "run_times": {"relaxation_and_ground_state": ["The learned potential PET-MAD, first guess at the structure, which DFT may not use (45 atoms): 23 s on 4 vCPUs (AMD EPYC).", "r²SCAN+rVV10 single point, 3 runs (45 atoms): from 8 s (18 k-points) to 16 s (3×3×3 k-mesh, spin-polarised) on 16 vCPUs (AMD EPYC), summing to 36 s.", "r²SCAN+rVV10 relaxation, 5 runs (45 atoms): from 9 s (3×3×3 k-mesh, 2 steps) to 38 s (3×3×3 k-mesh, 14 steps) on 16 vCPUs (AMD EPYC), summing to 1.9 min.", "r²SCAN+rVV10 single point with band energies, 3 runs (45 atoms, 3×3×3 k-mesh): from 11 s (bands at 30 k-points) to 31 s (bands at 114 k-points) on 16 vCPUs (AMD EPYC), summing to 56 s.", "r²SCAN+rVV10+SOC single point with band energies (45 atoms, 18 k-points, bands at 16 k-points): 25 s on 16 vCPUs (AMD EPYC).", "Together these used 63 vCPU-minutes."]}}